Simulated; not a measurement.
{"material": "amorphous SiO₂/largely crystalline HfO₂ with an oxide layer of 75% P and 25% Sr", "family": "dipole layers between amorphous silica and largely crystalline hafnia", "design": {"dopant": "Sr", "codopant": "P", "share": 75}, "added_cations_1e14_per_cm2": {"P": 5.44, "Sr": 1.81}, "method": "Learned potentials made this structure. NEP89 quenched the two films, and PET-MAD relaxed them, and then, with every mass set to 25 u, melted the middle of the stack at 5000 K, held it at 3200 K for 4.5 ps, cooled it to 1400 K in 9 ps and then to 100 K, and relaxed it. r²SCAN at 500 eV (PAW, Γ point, dipole correction) then relaxed it for up to 12 steps, towards 0.12 eV/Å. Atoms tagged 0 stayed where the potentials put them, and those tagged 2 moved as one body. The undoped stacks' and crystalline oxides' values were calculated beforehand in the DFT code, with the same PAW files. A threshold shift is the vacuum step of a blank, which is the same stack with a layer of HfO₂, less this stack's. In trials with P alone, no chain of bonds joined the silica to the hafnia in 3 of 16 cells. The shift of such a cell is that of two separate faces with the oxide between them, and not of a bonded gate stack.", "check_against_measurements": "This method missed its check: for six elements, differences between mean shifts were 0.32 V off, where 0.25 was allowed and predicting no change gives 0.44. That supports a large change's direction, and not its size. The other quantities are unchecked. No measured shift was compared for P. Measured with Sr alone, in other stacks: the most negative of five caps of unknown dose (Kirsch et al., Applied Physics Letters, 2008), whose shifts were 0.25 to 0.6 V in size (Sivasubramani et al., VLSI Symposium 2007).", "limits": "There is no silicon channel, gate metal or fixed charge, and the layer was put at the interface by hand. The potentials have no explicit long-range electrostatics. PET-MAD's energies favour large dipoles more than r²SCAN's do, so it probably exaggerates differences between layers. The slab's free faces can set its gap. The melt's height is fixed by an assumed volume for each oxide, which the added thickness mostly repeats.", "note": "This is one small glass. Its step scatters from glass to glass by 0.6 to 1.2 V, depending on the layer, so only the mean of many is a prediction. A state's shares are as the DFT code divides it among the atoms, and another division would give other shares.", "zero_of_the_shifts": "The blank only adds HfO₂ to HfO₂, which should shift nothing, yet its vacuum step lies 0.26 ± 0.05 V from that of the stack with no layer, for an unknown cause. So the zero of these shifts is unsure by about that much, and those from the blank were mostly more negative than the measured ones.", "threshold_shift_of_all_cells_V": {"mean": -0.526, "standard_error": 0.096, "cells": 126, "mean_from_the_stack_with_no_layer": -0.262}, "r2SCAN": {"vacuum_step_hafnia_less_silica_eV": 0.485, "slab_gap_eV": 3.568, "highest_filled_state_shares": {"Si": 0.0, "O": 0.95, "Hf": 0.05, "Sr": 0.0, "P": 0.0}, "lowest_empty_state_shares": {"Si": 0.27, "O": 0.69, "Hf": 0.02, "Sr": 0.02, "P": 0.0}, "threshold_shift_V": -2.011, "largest_force_left_eV_per_angstrom": 0.158, "dopants": {"P": {"effective_coordination_number": 3.93, "oxygen_bond_angstrom": 1.539, "share_of_its_oxygens_on_Si": 0.0, "share_of_its_oxygens_on_Hf": 0.87}, "Sr": {"effective_coordination_number": 5.88, "oxygen_bond_angstrom": 2.561, "share_of_its_oxygens_on_Si": 0.09, "share_of_its_oxygens_on_Hf": 0.73}}, "Si_O_Si_bridges": 48, "oxygens_on_one_Si": 0, "O_O_bonds": 0}, "structure_from_the_learned_potentials": {"cell_angstrom": [10.5, 10.5, 30.0], "elements": "Si Si O O Si O Si O Si Si O O O O O O Si O O Si O O Si O O O O O Si O O O O Si O O Si Si O O Si O Si Si O O Si Si O O O O O O Si O O O O O O O Si O O Si O Si Si O O Si O O O Hf Hf O Hf Hf O Hf Hf O O O O O O Hf O O O O O O O O O Hf Hf O O O Hf Hf O O O Hf O O O O Hf O Hf O O Hf Hf O Hf Hf Hf Hf O O O O O Hf O Hf O O O O O Hf O O O Hf O Sr Sr O O P O O P O O O P O P O O P O O O O P O O", "tags": "1010111100011110001000011011000000011001111000111010100111000110000100011122122211121221221112212221211211121222212111221211212111222211212111221111111111111111111111111", "positions_angstrom": [[0.855, 4.102, 11.774], [3.743, 7.962, 6.123], [9.598, 7.903, 12.669], [6.683, 7.696, 8.018], [9.268, 6.472, 11.919], [7.679, 0.239, 20.058], [6.271, 9.645, 12.003], [2.713, 5.625, 9.187], [7.82, 4.75, 7.176], [2.595, 2.684, 7.452], [5.491, 1.182, 6.289], [2.56, 0.81, 12.557], [5.03, 5.489, 12.468], [5.23, 0.224, 12.71], [6.042, 9.855, 10.389], [7.615, 5.301, 8.694], [2.109, 6.927, 8.432], [10.08, 1.79, 8.289], [6.09, 6.73, 10.408], [6.416, 6.373, 8.902], [4.412, 10.348, 8.251], [3.906, 3.559, 7.772], [4.159, 0.345, 6.715], [7.859, 9.93, 12.318], [5.947, 8.114, 12.514], [9.396, 4.462, 7.012], [4.258, 2.834, 12.615], [4.255, 1.217, 10.518], [6.806, 7.455, 6.406], [1.114, 6.364, 7.3], [6.284, 1.548, 8.786], [2.072, 2.208, 8.889], [2.573, 7.153, 5.271], [4.028, 4.717, 8.892], [5.128, 5.672, 8.24], [0.405, 3.636, 10.271], [10.101, 8.049, 9.541], [6.64, 1.864, 7.22], [7.368, 5.939, 6.15], [2.421, 4.606, 12.016], [0.984, 1.131, 12.219], [10.339, 5.274, 12.275], [9.402, 9.43, 12.087], [9.496, 8.738, 6.478], [3.752, 9.564, 5.823], [1.523, 3.654, 6.779], [4.094, 1.261, 12.127], [0.594, 2.198, 9.486], [4.452, 4.112, 10.326], [0.493, 5.216, 5.083], [7.725, 6.076, 12.311], [6.892, 3.44, 6.943], [0.774, 2.714, 12.698], [9.544, 8.254, 8.039], [1.056, 6.641, 5.708], [9.43, 6.773, 10.316], [9.731, 9.321, 10.489], [0.642, 1.087, 10.646], [3.296, 7.754, 7.687], [2.926, 1.389, 6.562], [8.011, 1.134, 6.823], [10.451, 10.496, 12.808], [4.048, 4.295, 11.877], [10.473, 7.84, 5.526], [5.292, 7.533, 5.79], [9.605, 1.288, 6.795], [10.063, 10.273, 6.413], [5.268, 0.475, 9.481], [0.107, 3.94, 6.075], [7.954, 8.522, 5.936], [10.096, 2.412, 5.686], [6.195, 6.575, 12.001], [2.211, 10.102, 17.921], [4.317, 9.545, 16.839], [1.879, 3.986, 23.1], [8.598, 0.485, 24.482], [5.498, 0.502, 20.601], [4.597, 7.491, 22.907], [3.352, 0.488, 24.491], [6.013, 2.237, 23.381], [8.679, 5.229, 20.199], [1.913, 9.766, 19.821], [10.185, 3.986, 20.72], [9.849, 3.99, 22.896], [0.454, 2.194, 21.31], [9.848, 0.488, 22.9], [4.648, 2.241, 24.858], [5.917, 9.148, 21.227], [4.598, 0.491, 22.904], [0.765, 5.738, 23.382], [3.563, 0.527, 19.885], [8.261, 7.945, 20.445], [8.712, 2.683, 19.976], [9.847, 7.489, 22.897], [1.878, 7.489, 23.102], [2.339, 2.39, 17.691], [9.896, 2.24, 24.856], [7.456, 9.238, 24.906], [7.455, 5.733, 24.911], [8.52, 2.715, 15.801], [6.013, 9.238, 23.384], [6.747, 3.151, 17.127], [5.703, 0.813, 18.558], [2.205, 2.238, 24.917], [9.509, 0.842, 20.732], [7.568, 4.202, 18.943], [5.245, 7.26, 16.48], [2.206, 9.238, 24.916], [0.41, 9.195, 21.208], [3.35, 7.488, 24.493], [7.127, 0.487, 23.09], [4.598, 3.995, 22.906], [1.878, 0.488, 23.103], [8.488, 1.161, 17.055], [0.765, 2.237, 23.385], [5.682, 2.39, 21.246], [7.506, 10.333, 18.069], [5.918, 5.734, 21.215], [9.897, 9.234, 24.856], [8.602, 7.484, 24.483], [4.926, 5.599, 17.676], [7.454, 2.235, 24.905], [6.45, 7.434, 20.183], [3.814, 0.781, 17.802], [0.764, 9.237, 23.385], [10.112, 7.357, 20.619], [7.128, 3.988, 23.091], [6.092, 8.669, 18.442], [1.731, 7.532, 19.533], [5.455, 4.086, 19.072], [7.124, 7.485, 23.098], [3.35, 3.987, 24.492], [9.896, 5.735, 24.853], [8.601, 3.985, 24.481], [0.532, 5.727, 21.305], [2.977, 4.772, 17.897], [4.647, 5.738, 24.868], [8.753, 4.668, 14.962], [2.204, 5.738, 24.912], [4.555, 4.216, 20.871], [0.476, 8.232, 16.521], [6.756, 6.061, 18.47], [4.649, 9.24, 24.862], [6.01, 5.735, 23.389], [1.223, 7.822, 9.459], [1.882, 3.473, 15.351], [0.228, 0.171, 16.739], [6.626, 2.627, 14.81], [3.161, 5.88, 20.978], [3.103, 7.179, 20.186], [8.945, 6.711, 16.413], [4.976, 4.382, 15.925], [2.263, 3.626, 18.654], [9.003, 4.284, 17.313], [3.371, 8.546, 20.825], [2.99, 3.287, 19.958], [9.828, 7.741, 17.321], [0.496, 5.249, 16.035], [5.566, 8.684, 16.931], [10.051, 6.952, 18.588], [8.927, 8.939, 17.67], [9.509, 5.262, 16.146], [10.344, 2.205, 15.398], [0.817, 3.953, 18.976], [4.24, 6.959, 19.111], [6.702, 9.442, 16.259], [5.694, 3.006, 15.979], [4.6, 1.95, 16.198], [0.136, 0.306, 19.272]]}, "structure_after_r2SCAN": {"cell_angstrom": [10.5, 10.5, 30.0], "elements": "Si Si O O Si O Si O Si Si O O O O O O Si O O Si O O Si O O O O O Si O O O O Si O O Si Si O O Si O Si Si O O Si Si O O O O O O Si O O O O O O O Si O O Si O Si Si O O Si O O O Hf Hf O Hf Hf O Hf Hf O O O O O O Hf O O O O O O O O O Hf Hf O O O Hf Hf O O O Hf O O O O Hf O Hf O O Hf Hf O Hf Hf Hf Hf O O O O O Hf O Hf O O O O O Hf O O O Hf O Sr Sr O O P O O P O O O P O P O O P O O O O P O O", "tags": "1010111100011110001000011011000000011001111000111010100111000110000100011122122211121221221112212221211211121222212111221211212111222211212111221111111111111111111111111", "positions_angstrom": [[0.817, 4.099, 11.762], [3.743, 7.962, 6.123], [9.59, 7.903, 12.638], [6.683, 7.696, 8.018], [9.243, 6.475, 11.902], [8.808, -0.901, 19.664], [6.22, 9.614, 11.994], [2.718, 5.628, 9.18], [7.82, 4.75, 7.176], [2.595, 2.684, 7.452], [5.491, 1.182, 6.289], [2.539, 0.804, 12.555], [5.001, 5.461, 12.455], [5.175, 0.204, 12.685], [5.999, 9.839, 10.38], [7.615, 5.301, 8.694], [2.109, 6.927, 8.432], [10.08, 1.79, 8.289], [6.084, 6.712, 10.407], [6.416, 6.373, 8.902], [4.412, 10.348, 8.251], [3.906, 3.559, 7.772], [4.159, 0.345, 6.715], [7.803, 9.87, 12.273], [5.867, 8.093, 12.496], [9.396, 4.462, 7.012], [4.221, 2.808, 12.609], [4.236, 1.229, 10.482], [6.806, 7.455, 6.406], [1.114, 6.364, 7.3], [6.284, 1.548, 8.786], [2.072, 2.208, 8.889], [2.573, 7.153, 5.271], [4.028, 4.717, 8.892], [5.128, 5.672, 8.24], [0.38, 3.635, 10.242], [10.09, 8.046, 9.542], [6.64, 1.864, 7.22], [7.368, 5.939, 6.15], [2.4, 4.571, 11.938], [0.937, 1.139, 12.283], [10.324, 5.297, 12.222], [9.351, 9.415, 12.055], [9.496, 8.738, 6.478], [3.752, 9.564, 5.823], [1.523, 3.654, 6.779], [4.053, 1.235, 12.079], [0.595, 2.181, 9.509], [4.459, 4.089, 10.312], [0.493, 5.216, 5.083], [7.702, 6.081, 12.312], [6.892, 3.44, 6.943], [0.693, 2.72, 12.646], [9.544, 8.254, 8.039], [1.056, 6.641, 5.708], [9.378, 6.787, 10.295], [9.714, 9.329, 10.464], [0.673, 1.076, 10.672], [3.296, 7.754, 7.687], [2.926, 1.389, 6.562], [8.011, 1.134, 6.823], [10.344, 10.508, 12.788], [4.014, 4.283, 11.853], [10.473, 7.84, 5.526], [5.292, 7.533, 5.79], [9.605, 1.288, 6.795], [10.063, 10.273, 6.413], [5.265, 0.474, 9.476], [0.107, 3.94, 6.075], [7.954, 8.522, 5.936], [10.096, 2.412, 5.686], [6.165, 6.556, 12.006], [3.287, 8.871, 17.545], [5.434, 8.358, 16.484], [2.976, 2.762, 22.781], [9.696, -0.739, 24.163], [6.594, -0.697, 20.267], [5.694, 6.267, 22.588], [4.449, -0.737, 24.172], [7.11, 1.013, 23.062], [9.967, 4.18, 19.774], [3.02, 8.448, 19.425], [11.328, 2.768, 20.424], [10.947, 2.766, 22.577], [1.545, 0.956, 20.982], [10.946, -0.736, 22.581], [5.745, 1.017, 24.539], [7.038, 7.986, 20.915], [5.695, -0.733, 22.585], [1.863, 4.513, 23.063], [4.664, -0.794, 19.52], [9.325, 6.749, 20.143], [9.81, 1.594, 19.635], [10.944, 6.265, 22.578], [2.975, 6.265, 22.782], [3.349, 1.133, 17.317], [10.993, 1.016, 24.537], [8.553, 8.014, 24.586], [8.553, 4.509, 24.592], [9.566, 1.784, 15.374], [7.11, 8.013, 23.065], [7.704, 2.489, 16.624], [6.758, -0.268, 18.228], [3.303, 1.014, 24.598], [10.67, -0.456, 20.43], [8.774, 3.114, 18.625], [6.436, 6.08, 16.16], [3.304, 8.014, 24.597], [1.476, 8.004, 20.836], [4.448, 6.264, 24.174], [8.225, -0.737, 22.771], [5.695, 2.771, 22.587], [2.975, -0.736, 22.784], [9.445, 0.318, 16.713], [1.862, 1.013, 23.066], [6.781, 1.162, 20.935], [8.541, 9.364, 17.678], [7.06, 4.52, 20.879], [10.994, 8.01, 24.537], [9.699, 6.26, 24.164], [6.164, 4.333, 17.288], [8.552, 1.011, 24.586], [7.515, 6.272, 19.87], [4.885, -0.431, 17.459], [1.862, 8.013, 23.066], [11.156, 6.089, 20.263], [8.225, 2.764, 22.772], [7.188, 7.559, 18.128], [2.852, 6.231, 19.183], [6.659, 2.91, 18.786], [8.222, 6.261, 22.779], [4.448, 2.763, 24.173], [10.994, 4.511, 24.534], [9.698, 2.761, 24.162], [1.666, 4.512, 20.994], [4.135, 3.464, 17.489], [5.745, 4.514, 24.549], [9.619, 3.785, 14.676], [3.302, 4.514, 24.593], [5.72, 2.978, 20.544], [1.451, 7.334, 16.0], [7.9, 4.944, 18.176], [5.747, 8.016, 24.543], [7.108, 4.511, 23.07], [1.214, 7.812, 9.458], [3.029, 2.699, 15.181], [1.332, -0.689, 16.491], [7.65, 1.553, 14.419], [4.295, 4.578, 20.578], [4.238, 5.868, 19.776], [9.928, 5.789, 16.125], [5.815, 3.264, 15.346], [3.413, 2.36, 18.303], [10.126, 3.3, 16.956], [4.57, 7.226, 20.387], [4.22, 1.967, 19.532], [10.884, 6.856, 16.908], [1.448, 4.38, 15.555], [6.7, 7.516, 16.614], [11.192, 6.126, 18.188], [10.025, 8.068, 17.294], [10.479, 4.35, 15.796], [11.4, 1.316, 14.975], [2.001, 2.761, 18.683], [5.34, 5.635, 18.667], [7.806, 8.309, 15.923], [6.678, 1.991, 15.531], [5.734, 0.855, 15.934], [1.303, -0.86, 18.947]]}, "run_times": ["melt and quench of 2 cells with the learned potential PET-MAD, 64 runs (169 atoms): 3,320 to 8,867 s each on 4 vCPUs (AMD EPYC).", "r²SCAN relaxation, 127 runs (169 atoms): 142 to 1,340 s each on 16 vCPUs (AMD EPYC, Intel Xeon).", "HSE06 single point, 4 runs (169 atoms): 420 to 1,516 s each on 16 vCPUs (AMD EPYC, Intel Xeon)."]}